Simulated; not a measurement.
{"formula": "LiYF4", "space_group": "I4_1/a", "property": "the electronic and static permittivities, Born charges and optical vibrations at Γ", "method": {"name": "the dielectric response, starting from the crystal as relaxed in revPBE", "program": "our DFT code", "run_in": "revPBE", "as_run": ["Our DFT code calculated the response to a field and the vibrations at Γ by perturbation theory in revPBE, for the relaxed crystal."], "by_quantity": ["birefringence: revPBE, of the electrons alone, at long wavelengths; in size", "refractive index: revPBE, of the electrons alone, at long wavelengths"], "in_general": "Perturbation theory gives the electronic permittivity and, except in most magnets, the Born charges. Where it can't take the ground state's functional, another stands in. Harmonic vibrations give the ions' part. Against measurements, r²SCAN's electronic permittivity was typically 5% off (HSE06's 2%), at worst 31% high or 66% low, and the top frequency 3%. Across 120 crystals, r²SCAN's static permittivity was typically 4% off below 20, and 21% above. Our DFT code gives the electrons' response and force constants. A repeat uses VASP. Our own scripts take slopes where runs give only forces or Berry phases, impose symmetry and sum rules, find the modes, and apply Gonze and Lee's formulas."}, "notes": ["Our DFT code calculated the response to a field and the vibrations at Γ by perturbation theory in revPBE, for the relaxed crystal."], "structure": {"origin_choice": 2, "cell": {"a": 5.303, "c": 10.934}, "sites": [["Li", "4a", 0, 0.25, 0.125], ["Y", "4b", 0, 0.25, 0.625], ["F", "16f", 0.1678, 0.0345, 0.7947]], "relaxed_in": "revPBE", "starting_structure": "a measured one from the Crystallography Open Database"}, "values": {"electronic_permittivity": 2.28, "static_permittivity": 9.2, "refractive_index": 1.511, "birefringence": 0.031, "lowest_optical_vibration_at_Γ_in_cm⁻¹": 143, "highest_vibration_at_Γ_without_the_longitudinal_shift_in_cm⁻¹": 418, "highest_vibration_at_Γ_with_the_longitudinal_shift_in_cm⁻¹": 528}, "notes_on_the_results": {"notes": ["Electronic permittivity ε∞, with the ions held: 2.25 in the plane of a and b and 2.34 along c, with a mean of 2.28. Well below the gap and above the vibrations, the mean gives a refractive index of 1.511, and the birefringence is 0.031, with the higher index for a field along c.", "Born charges in e, as means over directions: Li +1.12, Y +3.56, F −1.17 (principal values −1.61, −1.16 and −0.74).", "Static permittivity, with the ions free and the cell held: 8.90 in the plane of a and b and 9.73 along c, with a mean of 9.18. Of the 6.89 that the ions add to the mean, 1.87 comes from the vibration at 143 cm⁻¹ (kinetic energy 87% F and 10% Y), 1.06 from that at 194 cm⁻¹ (81% F and 12% Y) and 0.99 from that at 294 cm⁻¹ (79% F and 21% Y). The polar vibrations' mean frequency, weighted by what each adds and taken over inverse squares, is 199 cm⁻¹.", "Optical vibrations at Γ, without the longitudinal shift, run from 143 to 418 cm⁻¹, and number 33. The lowest one's kinetic energy is 87% F and 10% Y, and the highest one's 100% F. With the field that a long polar wave brings, the highest frequency in any direction is 528 cm⁻¹, and that vibration's kinetic energy is 49% Li, 40% F and 12% Y."]}, "run_times": {"this_calculation": ["Our DFT code, revPBE DFPT Γ-point phonons, permittivity and Born charges with their ground state (12 atoms, 75 k-points): 22 s on 16 vCPUs (AMD EPYC)."]}}